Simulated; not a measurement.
{"material": "C2/m CuAl(11-2) on P-62m TaN(10-10)", "family": "joints between two conductors", "design": {"substrate": "TaN", "film": "CuAl", "fit": 1}, "method": "One abrupt interface between two stoichiometric slabs in vacuum, at 0 K, with the film strained to the substrate. Indices are on the axes of each space group's standard setting. Each crystal was relaxed beforehand in r²SCAN+rVV10 in VASP. The learned potential PET-MAD ranked its faces and endings, and with D3 chose the arrangement, and but for magnetic metals and some other magnets set the film's thinning and inner displacements and each slab's far face, which DFT holds as they are. r²SCAN+rVV10 in our DFT code (PAW, 480 eV, dipole correction) relaxed up to 6 Å on each side of the interface, and the same atoms of each slab alone, for up to three pairs of endings. The values are those of the pair with the highest work of separation less the cost of its two cuts, which is the potential's less what the bare slabs gain in DFT.", "check_against_measurements": {"summary": "The works were compared with published values for 30 pairs. The 6 pairs of solid elements, whose values rest on estimated surface energies, were 0.27 J/m² off (root mean square), but the 24 of a metal on a carbide, nitride or boride, mostly measured as liquid drops and then raised by 28% (the median by which the solid metals' calculated surface energies exceed their liquids' measured surface tensions), were 1.3 J/m² too high on average, and their differences hardly beat predicting none (1.15 against 1.26 J/m²). The work functions of 41 faces, nearly all of elements, were 0.31 eV off, and 0.11 eV too low on average. Works between other compounds, and the distance, are unchecked. About a fifth of the library was added after this comparison: most of its magnets, ordered alloys and semimetals, every crystal of over 24 atoms, and those with Pr, Nd or a noble gas.", "properties": {"work of separation": {"bar": "missed, with an error in a change of 1.18 J/m², against a bar of 0.45 and 1.44 for predicting no change", "least_change_taken_as_resolved": "1.45 J/m²"}, "contact potential": {"bar": "missed, with an error in a change of 0.41 eV, against a bar of 0.30 and 0.82 for predicting no change", "least_change_taken_as_resolved": "0.45 eV"}}}, "warnings": ["Nothing tests how far the two crystals would react in time, or whether this interface could be grown. Other faces, endings or oxygen contents can give very different values."], "caution": "Some of these results are doubtful; see the notes after them.", "substrate": {"formula": "TaN", "space_group": "P-62m", "lattice_lengths_A": [5.193, 5.193, 2.905], "face": "(10-10)", "cells_in_the_ending": 1, "outer_planes_before_relaxing": "TaN, TaN at 1.6 Å, TaN at 2.9 Å", "on_the_relaxed_bare_face": "each element's outermost atom lies at a depth of 0.0 Å for Ta and 0.1 Å for N", "bare_work_function_eV": 3.78}, "film": {"formula": "CuAl", "space_group": "C2/m", "lattice_lengths_A": [11.932, 4.062, 6.834], "face": "(11-2)", "cells_in_the_ending": 1, "outer_planes_before_relaxing": "Cu, CuAl at 0.6 Å, CuAl₂ at 1.1 Å, CuAl at 1.5 Å", "on_the_relaxed_bare_face": "each element's outermost atom lies at a depth of 0.0 Å for Cu and 0.6 Å for Al", "note": "The lattice lengths are the unstrained crystal's, and the bare levels the strained film's.", "bare_work_function_eV": 4.35}, "fit": "2 cells of CuAl(11-2) on 7 of TaN(10-10), with [111] along [1-21-9], in 105.6 Å² and 226 atoms; the film is strained by +2.7% and −4.4% in the plane and +0.9% along its normal", "values": {"work_of_separation_J_per_m2": 3.39, "shortest_distance_across_A": 1.9, "contact_potential_eV": 0.57}, "standard_errors": {"work_of_separation_J_per_m2": 0.04, "contact_potential_eV": 0.03, "shortest_distance_across_A": 0.01}, "definitions": {"work_of_separation_J_per_m2": "The energy to part the interface into two relaxed slabs, with the film still strained.", "shortest_distance_across_A": "The shortest distance between an atom of the substrate and one of the film.", "contact_potential_eV": "The film's work function less the substrate's, on the bare faces that join.", "standard_errors": "Rough allowances for tied endings, a field in a slab, charge in r²SCAN's bands or a semimetal's gap on the k-mesh. They aren't statistical, and leave out the method's own error."}, "search": ["the learned potential PET-MAD, with D3's dispersion, relaxed 126 placings of 9 pairs of endings, and has a work of separation of 3.64 J/m² for this one", "TaN ends, before relaxing and in one cell of its face, in TaN, TaN at 1.6 Å, TaN at 2.9 Å", "CuAl ends, before relaxing and in one cell of its face, in Cu, CuAl at 0.6 Å, CuAl₂ at 1.1 Å, CuAl at 1.5 Å"], "other_endings": ["in the same DFT with CuAl ending in CuAl, CuAl₂ at 0.6 Å, CuAl at 0.9 Å, CuAl at 1.4 Å, which ranks 0.08 J/m² behind: contact potential +0.64 eV and work of separation 3.31 J/m², with a bare work function of 4.42 eV for CuAl and Al–N nearest across (its joined cell's furthest atom, of Al, moved 1.24 Å; less sure, for a rearranged joined cell)", "in the same DFT with TaN ending in TaN, TaN at 1.4 Å, TaN at 3.0 Å and CuAl ending in CuAl, CuAl₂ at 0.6 Å, CuAl at 0.9 Å, CuAl at 1.4 Å, which ranks 0.13 J/m² behind: contact potential −0.22 eV and work of separation 3.16 J/m², with a bare work function of 4.64 eV for TaN, a bare work function of 4.42 eV for CuAl and Al–N nearest across (its joined cell's furthest atom, of Al, moved 0.79 Å)", "another pair of endings ties with the first, in this ranking or in the potential's alone, so its values could have come first"], "bonding": "shortest distance across 1.90 Å (Al–N, the film's atom first); contacts within 1.17 times their covalent radii and 0.7 Å of both atoms' shortest: Al–N 5.7 per nm² at 1.90–2.07 Å, Cu–N 3.8 per nm² at 1.93–2.37 Å, Cu–Ta 10.4 per nm² at 2.60–3.24 Å, Al–Ta 7.6 per nm² at 2.69–3.10 Å", "structure": {"cell_A": [[-8.715, 5.193, 0.0], [-2.905, -10.385, 0.0], [0.0, 0.0, 38.4]], "symbols": "Ta N N Ta Ta N Ta N N Ta Ta N Ta N N Ta Ta N Ta N N Ta Ta N Ta N N Ta Ta N Ta N N Ta Ta N Ta N N Ta Ta N Ta N N Ta Ta N Ta N N Ta Ta N Ta N N Ta Ta N Ta N N Ta Ta N Ta N N Ta Ta N Ta N N Ta Ta N Ta N N Ta Ta N Ta N N Ta Ta N Ta N N Ta Ta N Ta N N Ta Ta N Ta N N Ta Ta N Ta N N Ta Ta N Ta N N Ta Ta N Ta N N Ta Ta N Cu Al Al Cu Al Cu Al Al Cu Cu Cu Al Al Cu Al Cu Al Al Cu Cu Cu Al Al Cu Al Cu Al Al Cu Cu Cu Al Al Cu Al Cu Al Al Cu Cu Cu Al Al Cu Al Cu Al Al Cu Cu Cu Al Al Cu Al Cu Al Al Cu Cu Cu Al Al Cu Al Cu Al Al Cu Cu Cu Al Al Cu Al Cu Al Al Cu Cu Cu Al Al Cu Al Cu Al Al Cu Cu Cu Al Al Cu Al Cu Al Al Cu Cu", "substrate_atoms": 126, "positions_from_the_learned_potential_A": [[-7.26, -4.96, 6.74], [-8.71, -3.5, 6.72], [-8.71, -0.96, 7.67], [-7.26, -2.54, 8.01], [-8.71, -5.19, 9.54], [-8.71, -3.15, 9.5], [-7.26, -2.6, 11.01], [-8.71, -1.02, 11.29], [-8.71, -3.62, 12.26], [-7.26, -0.0, 12.52], [-8.72, -2.6, 14.02], [-8.71, -0.57, 14.01], [-7.27, -5.2, 15.54], [-8.72, -3.62, 15.77], [-8.71, -1.01, 16.72], [-7.27, -2.6, 17.01], [-8.73, -5.12, 18.62], [-8.72, -3.1, 18.47], [-7.26, 0.24, 6.74], [-8.71, 1.69, 6.72], [-8.71, 4.23, 7.67], [-7.26, 2.65, 8.01], [-8.71, -0.0, 9.54], [-8.71, 2.04, 9.5], [-7.26, 2.6, 11.01], [-8.71, 4.17, 11.29], [-8.71, 1.58, 12.26], [-10.17, -5.19, 12.52], [-8.71, 2.6, 14.02], [-8.71, 4.63, 14.04], [-7.26, 0.01, 15.51], [-8.71, 1.59, 15.76], [-8.72, 4.2, 16.85], [-7.27, 2.56, 17.06], [-8.7, -0.08, 18.5], [-8.76, 1.87, 18.4], [-4.36, -4.96, 6.74], [-5.81, -3.5, 6.72], [-5.81, -0.96, 7.67], [-4.35, -2.54, 8.01], [-5.81, -5.19, 9.54], [-5.81, -3.15, 9.5], [-4.36, -2.6, 11.01], [-5.81, -1.02, 11.29], [-5.81, -3.62, 12.26], [-4.36, -0.0, 12.52], [-5.81, -2.59, 14.01], [-5.81, -0.56, 14.03], [-4.36, -5.19, 15.5], [-5.82, -3.62, 15.74], [-5.81, -0.98, 16.83], [-4.36, -2.61, 16.95], [-5.76, -5.13, 18.54], [-5.84, -3.2, 18.39], [-4.36, 0.24, 6.74], [-5.81, 1.69, 6.72], [-8.71, -6.15, 7.67], [-7.26, -7.73, 8.01], [-5.81, -0.0, 9.54], [-5.81, 2.04, 9.5], [-4.36, 2.6, 11.01], [-8.71, -6.21, 11.29], [-5.81, 1.58, 12.26], [-7.26, -5.19, 12.52], [-5.81, 2.59, 14.04], [-8.72, -5.77, 14.04], [-4.36, 0.02, 15.54], [-5.81, 1.59, 15.8], [-8.72, -6.2, 16.87], [-4.36, 2.59, 17.08], [-5.78, -0.04, 18.66], [-5.84, 1.91, 18.46], [-1.45, -4.96, 6.74], [-2.9, -3.5, 6.72], [-2.9, -0.96, 7.67], [-1.45, -2.54, 8.01], [-2.9, -5.19, 9.54], [-2.9, -3.15, 9.5], [-1.45, -2.6, 11.01], [-2.9, -1.02, 11.29], [-2.9, -3.62, 12.26], [-1.45, -0.0, 12.52], [-2.9, -2.58, 14.0], [-2.9, -0.55, 14.03], [-1.46, -5.18, 15.49], [-2.91, -3.61, 15.72], [-2.91, -1.01, 16.77], [-1.47, -2.62, 17.0], [-2.88, -5.15, 18.56], [-2.92, -3.23, 18.35], [-1.45, 0.24, 6.74], [-2.9, 1.69, 6.72], [-5.81, -6.15, 7.67], [-4.35, -7.73, 8.01], [-2.9, -0.0, 9.54], [-5.81, -8.34, 9.5], [-4.36, -7.79, 11.01], [-5.81, -6.21, 11.29], [-2.9, 1.58, 12.26], [-4.36, -5.19, 12.52], [-5.81, -7.8, 14.04], [-5.82, -5.78, 14.02], [-1.45, 0.01, 15.54], [-2.91, 1.6, 15.82], [-5.82, -6.17, 16.8], [-4.35, -7.74, 17.02], [-2.86, 0.12, 18.46], [-5.76, -8.28, 18.57], [-10.17, -4.96, 6.74], [-2.9, -8.7, 6.72], [-2.9, -6.15, 7.67], [-10.16, -2.54, 8.01], [-11.62, -5.19, 9.54], [-2.9, -8.34, 9.5], [-10.17, -2.6, 11.01], [-2.9, -6.21, 11.29], [-2.9, -8.81, 12.26], [-10.17, -0.0, 12.52], [-2.91, -7.8, 14.03], [-2.91, -5.78, 14.01], [-10.17, -5.2, 15.56], [-2.91, -8.8, 15.8], [-2.9, -6.15, 16.77], [-10.17, -2.57, 16.99], [-2.9, -10.28, 18.55], [-2.88, -8.24, 18.57], [-3.6, -1.89, 31.68], [-6.16, 3.5, 31.37], [-4.44, 0.33, 31.44], [-6.66, -7.56, 31.26], [-7.13, -5.01, 31.36], [-2.02, -0.05, 30.98], [-4.24, -8.04, 30.86], [-8.33, 4.87, 30.53], [-5.12, -5.69, 30.42], [-5.73, 1.62, 29.88], [-3.42, 1.25, 29.26], [-3.21, -1.39, 29.24], [-7.16, -6.8, 28.97], [-0.75, -1.76, 28.77], [-1.27, 0.68, 28.61], [-4.66, -7.24, 28.41], [-6.97, 3.05, 28.32], [-5.11, 0.13, 27.92], [-4.94, -2.47, 27.87], [-8.42, -5.52, 27.32], [-6.12, -5.96, 26.78], [-3.06, 1.82, 26.78], [-1.15, -1.06, 26.41], [-3.51, -8.98, 26.25], [-3.97, -6.51, 26.08], [-7.35, 3.75, 25.91], [-3.89, -1.56, 25.75], [-7.79, -7.05, 25.37], [-4.73, 0.74, 25.37], [-2.43, 0.29, 24.83], [-0.08, -0.12, 24.32], [-5.73, -5.36, 24.22], [-3.92, -8.2, 23.91], [-6.15, 2.04, 23.8], [-9.84, -6.13, 23.07], [-4.31, -0.86, 23.39], [-3.69, 1.57, 23.15], [-1.79, -1.28, 22.92], [-7.47, -6.48, 23.02], [-5.2, -6.97, 22.18], [-5.65, 0.59, 21.76], [-3.02, -9.66, 21.76], [-6.06, 2.55, 20.24], [-2.88, -2.82, 21.29], [-3.8, -0.54, 20.91], [-3.69, 1.94, 20.68], [-7.04, -5.76, 20.79], [-4.34, -7.53, 19.8], [-1.49, -0.75, 20.49], [-4.47, -2.55, 19.61], [-9.41, -4.49, 31.68], [-3.26, -4.29, 31.37], [-10.25, -2.27, 31.44], [-9.57, 0.22, 31.26], [-1.32, -2.41, 31.36], [-7.83, -2.64, 30.98], [-7.14, -0.25, 30.86], [-5.43, -2.92, 30.53], [-8.02, 2.1, 30.42], [-2.82, -6.17, 29.88], [-9.23, -1.34, 29.26], [-9.02, -3.99, 29.24], [-1.35, -4.2, 28.97], [-6.56, -4.36, 28.77], [-7.08, -1.92, 28.61], [-7.57, 0.55, 28.41], [-4.07, -4.74, 28.32], [-2.2, -7.66, 27.92], [-10.75, -5.06, 27.87], [-2.61, -2.92, 27.32], [-9.02, 1.83, 26.78], [-8.87, -0.77, 26.78], [-6.96, -3.66, 26.41], [-6.41, -1.19, 26.25], [-6.88, 1.28, 26.08], [-4.44, -4.04, 25.91], [-9.7, -4.16, 25.75], [-1.98, -4.45, 25.37], [-10.54, -1.86, 25.37], [-8.23, -2.27, 24.79], [-5.91, -2.74, 24.27], [-8.64, 2.41, 24.32], [-6.88, -0.38, 23.74], [-3.3, -5.76, 23.66], [-3.74, -3.33, 23.54], [-10.12, -3.5, 23.4], [-9.5, -1.06, 23.1], [-7.66, -3.86, 22.89], [-1.48, -3.9, 22.92], [-7.8, 1.75, 22.02], [-2.77, -7.25, 21.78], [-5.61, -2.29, 21.8], [-4.08, -5.03, 21.13], [-9.27, -4.5, 21.22], [-10.05, -2.48, 19.81], [-10.11, -0.14, 20.85], [-9.33, 2.2, 20.17], [-7.61, -0.62, 20.91], [-7.3, -3.2, 20.3], [-7.8, 4.04, 20.64]], "relaxed_positions_A": [[-7.26, -4.96, 6.74], [-8.71, -3.5, 6.72], [-8.71, -0.96, 7.67], [-7.26, -2.54, 8.01], [-8.71, -5.19, 9.54], [-8.71, -3.15, 9.5], [-7.26, -2.6, 11.01], [-8.71, -1.02, 11.29], [-8.71, -3.62, 12.26], [-7.26, 0.0, 12.52], [-8.72, -2.6, 14.01], [-8.71, -0.56, 14.01], [-7.27, -5.2, 15.54], [-8.72, -3.62, 15.77], [-8.71, -1.03, 16.71], [-7.27, -2.59, 17.01], [-8.72, -5.1, 18.59], [-8.74, -3.09, 18.47], [-7.26, 0.24, 6.74], [-8.71, 1.69, 6.72], [-8.71, 4.23, 7.67], [-7.26, 2.65, 8.01], [-8.71, -0.0, 9.54], [-8.71, 2.04, 9.5], [-7.26, 2.6, 11.01], [-8.71, 4.17, 11.29], [-8.71, 1.58, 12.26], [-10.17, -5.19, 12.52], [-8.71, 2.61, 14.01], [-8.71, 4.64, 14.03], [-7.26, 0.02, 15.51], [-8.71, 1.58, 15.75], [-8.71, 4.18, 16.8], [-7.27, 2.57, 17.06], [-8.72, -0.03, 18.46], [-8.75, 1.94, 18.39], [-4.36, -4.96, 6.74], [-5.81, -3.5, 6.72], [-5.81, -0.96, 7.67], [-4.35, -2.54, 8.01], [-5.81, -5.19, 9.54], [-5.81, -3.15, 9.5], [-4.36, -2.6, 11.01], [-5.81, -1.02, 11.29], [-5.81, -3.62, 12.26], [-4.36, 0.0, 12.52], [-5.82, -2.59, 14.01], [-5.81, -0.55, 14.02], [-4.36, -5.18, 15.5], [-5.82, -3.62, 15.74], [-5.81, -1.0, 16.79], [-4.36, -2.6, 16.96], [-5.76, -5.09, 18.5], [-5.85, -3.14, 18.39], [-4.36, 0.24, 6.74], [-5.81, 1.69, 6.72], [-8.71, -6.15, 7.67], [-7.26, -7.73, 8.01], [-5.81, -0.0, 9.54], [-5.81, 2.04, 9.5], [-4.36, 2.6, 11.01], [-8.71, -6.21, 11.29], [-5.81, 1.58, 12.26], [-7.26, -5.19, 12.52], [-5.81, 2.6, 14.03], [-8.72, -5.75, 14.03], [-4.36, 0.02, 15.53], [-5.8, 1.59, 15.79], [-8.71, -6.21, 16.84], [-4.35, 2.59, 17.09], [-5.8, -0.02, 18.6], [-5.83, 1.94, 18.47], [-1.45, -4.96, 6.74], [-2.9, -3.5, 6.72], [-2.9, -0.96, 7.67], [-1.45, -2.54, 8.01], [-2.9, -5.19, 9.54], [-2.9, -3.15, 9.5], [-1.45, -2.6, 11.01], [-2.9, -1.02, 11.29], [-2.9, -3.62, 12.26], [-1.45, 0.0, 12.52], [-2.91, -2.58, 13.99], [-2.9, -0.54, 14.02], [-1.46, -5.18, 15.49], [-2.91, -3.61, 15.72], [-2.9, -1.01, 16.75], [-1.47, -2.62, 16.99], [-2.9, -5.1, 18.52], [-2.91, -3.17, 18.35], [-1.45, 0.24, 6.74], [-2.9, 1.69, 6.72], [-5.81, -6.15, 7.67], [-4.35, -7.73, 8.01], [-2.9, -0.0, 9.54], [-5.81, -8.34, 9.5], [-4.36, -7.79, 11.01], [-5.81, -6.21, 11.29], [-2.9, 1.58, 12.26], [-4.36, -5.19, 12.52], [-5.81, -7.79, 14.03], [-5.82, -5.76, 14.02], [-1.45, 0.01, 15.53], [-2.91, 1.59, 15.8], [-5.82, -6.19, 16.78], [-4.35, -7.75, 17.01], [-2.87, 0.11, 18.45], [-5.74, -8.29, 18.55], [-10.17, -4.96, 6.74], [-2.9, -8.7, 6.72], [-2.9, -6.15, 7.67], [-10.16, -2.54, 8.01], [-11.62, -5.19, 9.54], [-2.9, -8.34, 9.5], [-10.17, -2.6, 11.01], [-2.9, -6.21, 11.29], [-2.9, -8.81, 12.26], [-10.17, 0.0, 12.52], [-2.91, -7.79, 14.02], [-2.91, -5.76, 14.01], [-10.16, -5.2, 15.55], [-2.91, -8.81, 15.78], [-2.9, -6.17, 16.75], [-10.17, -2.57, 16.98], [-2.9, -10.3, 18.52], [-2.88, -8.26, 18.55], [-3.6, -1.85, 31.73], [-6.16, 3.54, 31.42], [-4.44, 0.37, 31.49], [-6.67, -7.52, 31.31], [-7.13, -4.97, 31.41], [-2.02, -0.01, 31.03], [-4.24, -8.0, 30.91], [-8.33, 4.91, 30.58], [-5.12, -5.65, 30.47], [-5.73, 1.66, 29.94], [-3.42, 1.29, 29.31], [-3.21, -1.35, 29.29], [-7.16, -6.76, 29.03], [-0.75, -1.72, 28.82], [-1.27, 0.72, 28.66], [-4.66, -7.2, 28.47], [-6.97, 3.09, 28.37], [-5.11, 0.17, 27.97], [-4.94, -2.43, 27.92], [-8.43, -5.48, 27.37], [-6.12, -5.92, 26.83], [-3.06, 1.87, 26.84], [-1.16, -1.02, 26.46], [-3.51, -8.93, 26.3], [-3.98, -6.46, 26.13], [-7.35, 3.8, 25.96], [-3.89, -1.52, 25.8], [-7.79, -7.01, 25.42], [-4.73, 0.78, 25.42], [-2.42, 0.33, 24.88], [-0.08, -0.09, 24.36], [-5.72, -5.35, 24.27], [-3.89, -8.14, 23.95], [-6.15, 2.07, 23.83], [-9.87, -6.13, 23.07], [-4.3, -0.8, 23.44], [-3.69, 1.63, 23.22], [-1.79, -1.25, 22.95], [-7.48, -6.43, 23.04], [-5.21, -6.93, 22.21], [-5.64, 0.6, 21.78], [-3.0, -9.63, 21.78], [-6.05, 2.58, 20.24], [-2.86, -2.81, 21.33], [-3.8, -0.56, 20.91], [-3.7, 1.94, 20.75], [-7.04, -5.83, 20.75], [-4.35, -7.57, 19.81], [-1.49, -0.72, 20.51], [-4.51, -2.66, 19.7], [-9.41, -4.45, 31.73], [-3.26, -4.25, 31.42], [-10.25, -2.23, 31.49], [-9.57, 0.27, 31.31], [-1.32, -2.37, 31.41], [-7.83, -2.6, 31.03], [-7.14, -0.21, 30.91], [-5.43, -2.88, 30.58], [-8.03, 2.14, 30.47], [-2.82, -6.12, 29.94], [-9.23, -1.3, 29.31], [-9.02, -3.95, 29.29], [-1.35, -4.16, 29.03], [-6.56, -4.32, 28.82], [-7.08, -1.88, 28.66], [-7.57, 0.59, 28.47], [-4.07, -4.7, 28.37], [-2.2, -7.62, 27.97], [-10.75, -5.02, 27.92], [-2.62, -2.88, 27.37], [-9.02, 1.87, 26.83], [-8.87, -0.73, 26.84], [-6.96, -3.62, 26.46], [-6.41, -1.15, 26.3], [-6.88, 1.32, 26.13], [-4.44, -3.99, 25.96], [-9.7, -4.12, 25.8], [-1.98, -4.41, 25.42], [-10.54, -1.82, 25.42], [-8.23, -2.23, 24.82], [-5.91, -2.71, 24.3], [-8.64, 2.43, 24.35], [-6.9, -0.33, 23.77], [-3.29, -5.72, 23.62], [-3.73, -3.29, 23.58], [-10.09, -3.47, 23.42], [-9.51, -1.03, 23.11], [-7.63, -3.84, 22.91], [-1.48, -3.89, 22.93], [-7.78, 1.82, 22.03], [-2.76, -7.22, 21.76], [-5.64, -2.2, 21.86], [-4.09, -5.02, 21.09], [-9.22, -4.54, 21.25], [-10.05, -2.51, 19.81], [-10.11, -0.13, 20.81], [-9.34, 2.24, 20.17], [-7.62, -0.58, 20.88], [-7.27, -3.23, 20.31], [-7.79, 4.06, 20.63]], "largest_force_eV_per_A": 0.034}, "notes_on_the_results": {"warnings": ["The joined cell has rearranged, moving an atom of Al in CuAl by 1.4 Å, and another search could end elsewhere."]}, "run_times": ["structure search with the learned potential PET-MAD and D3 (226 atoms): 1,575 s on 16 vCPUs (AMD EPYC).", "r²SCAN+rVV10 relaxation of a slab in our DFT code, 7 runs (100 to 226 atoms): 130 to 1,509 s each on 16 vCPUs (Intel Xeon).", "r²SCAN+rVV10 single point of a slab in our DFT code, 3 runs (226 atoms): 339 to 629 s each on 60 vCPUs (AMD EPYC, Intel Xeon).", "r²SCAN+rVV10 single point of a slab in our DFT code, 4 runs (100 to 126 atoms): 107 to 335 s each on 16 vCPUs (Intel Xeon)."]}